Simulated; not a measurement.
{"formula": "AgSbSO2F6", "space_group": "P2_1/c", "property": "electronic permittivity and Born charges", "method": {"name": "HSE06 perturbation theory, with the ions held, on the structure from r²SCAN", "program": "dft", "known_error": "In our tests of HSE06 on 19 crystals without moments, the electronic permittivity was typically 2% from the measured one, and at worst 35% too low."}, "notes": ["The indices and the reflectance, at normal incidence, hold well below the gap and above the vibrations, and the polarisability is by Clausius and Mossotti's relation. A single permittivity is a mean over directions, and the single index and the reflectance follow from the mean electronic permittivity. The principal indices are listed lowest first, and the birefringence is their spread.", "Tensors have x along a and y in the plane of a and b, and a Born tensor is that of the atom at its site's listed position, with a row for each direction of the field. An element's sites are numbered in the structure's order.", "The structure's stability wasn't tested in HSE06.", "The values leave out spin–orbit coupling.", "The remaining notes are on the crystal's structure and ground state.", "r²SCAN puts Cu's and Ag's filled d levels too high, so such a compound's gap is typically 1 to 2 eV too narrow, and can close.", "With spin–orbit coupling a gap in r²SCAN is usually too narrow, so it needn't be nearer the real one than the gap without."], "caution": "The crystal's structure or ground state is in some doubt; see the notes after the results.", "values": {"electronic_permittivity": 2.26, "refractive_index": 1.5, "principal_refractive_indices": [1.465, 1.501, 1.539], "birefringence": 0.074, "reflectance_below_the_gap": 0.04, "electronic_polarisability_Å3_per_formula_unit": 11.8, "electronic_permittivity_tensor": [[2.15, 0, 0.01], [0, 2.25, 0], [0.01, 0, 2.37]], "born_charges_e": [{"site": "Ag", "mean": 1.45, "tensor": [[1.3, 0, 0.02], [0.09, 1.45, 0.02], [0.01, -0.01, 1.59]]}, {"site": "Sb", "mean": 4.23, "tensor": [[4.12, 0.04, -0.02], [-0.24, 4.24, -0.16], [-0.02, -0.03, 4.32]]}, {"site": "S", "mean": 1.76, "tensor": [[1.0, 0.02, 0.09], [0.03, 1.82, 0.63], [0.11, 0.37, 2.45]]}, {"site": "O1", "mean": -0.85, "tensor": [[-0.32, -0.01, -0.07], [0.02, -0.59, 0.46], [-0.03, -0.2, -1.63]]}, {"site": "O2", "mean": -0.9, "tensor": [[-0.31, 0.07, -0.04], [0.08, -1.31, 0.37], [-0.08, 0.8, -1.09]]}, {"site": "F1", "mean": -0.95, "tensor": [[-1.2, -0.05, 0.36], [-0.03, -0.66, 0.13], [0.25, 0.11, -0.99]]}, {"site": "F2", "mean": -0.94, "tensor": [[-0.66, -0.12, -0.01], [-0.15, -1.44, 0.07], [-0.02, 0.16, -0.71]]}, {"site": "F3", "mean": -0.95, "tensor": [[-0.99, 0.02, -0.23], [0, -0.72, 0.01], [-0.26, 0.05, -1.13]]}, {"site": "F4", "mean": -0.97, "tensor": [[-1.04, 0.15, 0.24], [0.11, -0.71, -0.12], [0.26, -0.09, -1.14]]}, {"site": "F5", "mean": -0.94, "tensor": [[-0.7, 0.12, 0.03], [0.15, -1.41, 0.06], [0.04, 0.13, -0.71]]}, {"site": "F6", "mean": -0.93, "tensor": [[-1.19, 0.09, -0.37], [0.01, -0.66, 0], [-0.25, 0.04, -0.96]]}]}, "structure": {"cell": {"a": 7.535, "b": 8.099, "c": 13.231, "beta": 123.58}, "sites": [["Ag", "4e", 0.2068, 0.2426, 0.4666], ["Sb", "4e", 0.132, 0.7407, 0.3742], ["S", "4e", 0.5019, 0.575, 0.7259], ["O", "4e", 0.3639, 0.0459, 0.6449], ["O", "4e", 0.4174, 0.0707, 0.1508], ["F", "4e", 0.0789, 0.6925, 0.4958], ["F", "4e", 0.0698, 0.5344, 0.881], ["F", "4e", 0.1588, 0.2008, 0.2479], ["F", "4e", 0.1745, 0.714, 0.7481], ["F", "4e", 0.2005, 0.5146, 0.3747], ["F", "4e", 0.4245, 0.7188, 0.9928]], "relaxed_in": "r²SCAN", "starting_structure": "a calculated one from the Materials Project"}, "ground_state": {"method": "r²SCAN", "program": "dft", "energy_above_hull_meV_per_atom": 1, "magnetic_order": "none"}, "notes_on_the_results": {"notes": ["The remaining notes are on the crystal's structure and ground state.", "The ground state's band edges weren't searched for again with spin–orbit coupling, so its gap with that may be too wide."]}, "run_times": {"this_property": ["HSE06 single point (44 atoms, 8 k-points): 47 s on 16 vCPUs (Intel Xeon).", "HSE06 DFPT permittivity and Born charges with their ground state (44 atoms, 8 k-points, further k-points of its own for the field's response): 3.8 min on 32 vCPUs (Intel Xeon).", "Together these used 2.2 vCPU-hours."]}}